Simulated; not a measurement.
{"formula": "IrBr3", "space_group": "C2/m", "property": "phonon spectrum", "method": {"name": "harmonic phonons by finite displacements in r²SCAN+rVV10", "program": "The DFT code for the forces and phonopy 4.13 for the interpolation, with our own scripts for the force constants and sums", "known_error": "In our tests of r²SCAN on insulators without moments, the highest optical frequency at Γ, without any longitudinal shift, was typically 1.3% from the measured one (91 crystals) and the entropy at 298 K 1.2% (62), with nine in ten within about 6 and 4%, but one soft polar mode was 30% too low."}, "notes": ["The force constants are from frozen waves at 6 distinct wavevectors, on a superlattice that is at least 12 Å across.", "The LO–TO splitting is from Born charges and ε∞ found by perturbation theory with r²SCAN.", "The optical frequencies at Γ are without the shift of the longitudinal modes.", "The sums over the modes are given whether or not the crystal survives to each temperature, and leave out anharmonicity and thermal expansion.", "An instability between the calculated wavevectors could be missed, as could a weak one to a uniform strain.", "The Debye temperature is that of a Debye spectrum with the same mean frequency, and can lie far from the usual one, which rests on the sound waves.", "The dispersion's lines are in the reciprocal axes of the conventional cell, and run from Γ up to the wave that doubles the primitive cell. A point with * is interpolated, which is least sure for the lowest branches, and can make a real mode imaginary. At ζ = 0 the longitudinal modes have their shift for that direction.", "Wavevectors q are in the reciprocal axes of the conventional cell. After ≡ comes the shortest equivalent one.", "The values leave out spin–orbit coupling.", "The remaining notes are on the crystal's structure and ground state.", "In our tests on compounds of Rh, Ir, Pd, Pt or Au with oxygen or a halogen, the gap in r²SCAN+rVV10 was typically 30 to 50% narrower than HSE06's, which may itself be too wide."], "caution": "Some of these results are doubtful; see the notes after them.", "structure": {"cell": {"a": 6.35, "b": 11.003, "c": 6.318, "beta": 108.43}, "sites": [["Ir", "4g", 0, 0.1666, 0], ["Br", "4i", 0.2229, 0, 0.2334], ["Br", "8j", 0.2473, 0.3252, 0.2315]], "relaxed_in": "r²SCAN+rVV10", "starting_structure": "a calculated one from the Materials Project"}, "values": {"has_imaginary_modes": false, "highest_frequency_cm-1": 230, "optical_frequencies_at_gamma_cm-1": [81, 82, 84, 101, 111, 114, 120, 139, 139, 188, 189, 189, 189, 208, 212, 213, 216, 216, 223, 224, 225], "highest_longitudinal_frequency_at_gamma_cm-1": 230, "frequencies_at_zone_boundary_cm-1": {"q = (0, 0, 1/2)": [18, 19, 38, 81, 83, 85, 101, 112, 114, 115, 139, 139, 187, 188, 188, 189, 208, 210, 213, 214, 215, 224, 226, 227], "q = (1, 0, 0) ≡ (0, 1, 0)": [32, 46, 52, 78, 86, 92, 94, 96, 105, 108, 133, 149, 188, 189, 190, 192, 209, 210, 215, 217, 220, 222, 225, 226], "q = (1/2, 1/2, 0)": [36, 46, 52, 80, 87, 93, 94, 100, 105, 106, 131, 145, 188, 189, 192, 193, 209, 210, 214, 216, 218, 222, 224, 224], "q = (1/2, 1/2, 1/2)": [38, 47, 50, 75, 88, 92, 93, 96, 104, 107, 132, 149, 187, 189, 190, 195, 208, 210, 216, 217, 219, 223, 224, 224], "q = (1, 0, 1/2) ≡ (0, 1, 1/2)": [43, 47, 50, 77, 88, 92, 94, 100, 101, 108, 129, 145, 187, 190, 193, 196, 208, 209, 214, 217, 217, 221, 222, 225]}, "dispersion_cm-1": {"(ζ, 0, 0)": {"ζ = 0": [0, 0, 0, 81, 82, 84, 101, 112, 114, 120, 139, 139, 188, 189, 189, 189, 208, 212, 213, 216, 216, 223, 225, 229], "ζ = 1/4*": [15, 23, 41, 79, 80, 85, 94, 110, 117, 120, 133, 140, 188, 189, 190, 191, 206, 212, 215, 216, 218, 221, 224, 228], "ζ = 1/2*": [37, 45, 64, 65, 82, 91, 92, 100, 105, 120, 132, 141, 187, 190, 191, 193, 208, 210, 217, 217, 218, 221, 223, 225], "ζ = 3/4*": [44, 50, 56, 74, 75, 79, 97, 100, 106, 122, 132, 143, 186, 189, 191, 193, 208, 210, 216, 216, 220, 223, 224, 224], "ζ = 1": [32, 46, 52, 78, 86, 92, 94, 96, 105, 108, 133, 149, 188, 189, 190, 192, 209, 210, 215, 217, 220, 222, 225, 226]}, "(0, ζ, 0)": {"ζ = 0": [0, 0, 0, 81, 82, 84, 101, 111, 116, 120, 139, 139, 188, 189, 189, 189, 208, 212, 213, 216, 216, 223, 224, 230], "ζ = 1/4*": [7, 14, 25, 79, 83, 84, 94, 114, 115, 121, 137, 140, 187, 188, 189, 190, 206, 213, 214, 216, 217, 222, 224, 230], "ζ = 1/2*": [18, 26, 48, 75, 80, 84, 91, 110, 116, 119, 133, 143, 186, 189, 190, 191, 206, 213, 215, 217, 220, 221, 223, 228], "ζ = 3/4*": [28, 36, 63, 69, 82, 84, 94, 106, 110, 111, 133, 147, 187, 189, 190, 192, 207, 211, 216, 218, 219, 223, 223, 227], "ζ = 1": [32, 46, 52, 78, 86, 92, 94, 96, 105, 108, 133, 149, 188, 189, 190, 192, 209, 210, 215, 217, 220, 222, 225, 226]}, "(0, 0, ζ)": {"ζ = 0": [0, 0, 0, 81, 83, 84, 101, 111, 114, 120, 139, 139, 188, 189, 189, 189, 208, 212, 213, 216, 216, 224, 224, 225], "ζ = 1/8*": [7, 7, 14, 82, 82, 85, 101, 111, 114, 119, 139, 139, 188, 188, 189, 189, 207, 212, 213, 215, 215, 225, 225, 225], "ζ = 1/4*": [13, 13, 26, 81, 82, 86, 101, 111, 114, 118, 139, 139, 187, 188, 189, 189, 207, 211, 214, 215, 215, 224, 225, 226], "ζ = 3/8*": [17, 17, 35, 81, 83, 86, 101, 112, 113, 117, 139, 139, 187, 188, 188, 189, 208, 210, 214, 214, 215, 224, 226, 226], "ζ = 1/2": [18, 19, 38, 81, 83, 85, 101, 112, 114, 115, 139, 139, 187, 188, 188, 189, 208, 210, 213, 214, 215, 224, 226, 227]}}, "density_of_states": {"bin_width_cm-1": 20, "percent_of_modes": [1, 5, 5, 6, 13, 10, 6, 4, 0, 17, 21, 13]}, "mean_frequency_cm-1": 148, "mean_frequency_by_element_cm-1": {"Ir": 150, "Br": 148}, "debye_temperature_of_the_mean_frequency_K": 285, "widest_gap_cm-1": 36, "branch_groups": [{"branches": 12, "range_cm-1": [0, 149], "kinetic_energy_percent": {"Br": 74, "Ir": 26}}, {"branches": 4, "range_cm-1": [185, 196], "kinetic_energy_percent": {"Br": 99}}, {"branches": 8, "range_cm-1": [205, 230], "kinetic_energy_percent": {"Br": 64, "Ir": 36}}], "zero_point_energy_meV_per_atom": 27.6, "vibrational_free_energy_meV_per_atom": {"50 K": 27, "100 K": 21, "200 K": -1, "298 K": -35, "600 K": -181, "1000 K": -435}, "vibrational_entropy_J_per_K_mol_atoms": {"50 K": 5.4, "100 K": 14.3, "200 K": 28.2, "298 K": 37.4, "600 K": 54.4, "1000 K": 67.0}, "isochoric_heat_capacity_J_per_K_mol_atoms": {"50 K": 8.6, "100 K": 17.0, "200 K": 22.4, "298 K": 23.7, "600 K": 24.6, "1000 K": 24.8}, "isochoric_specific_heat_at_298_K_J_per_g_K": 0.22, "mean_on_site_force_constant_N_per_m": {"Ir": 316, "Br": 121}, "rms_displacement_along_one_axis_at_298_K_Å": {"Ir": 0.099, "Br": 0.12}, "rms_displacement_along_one_axis_at_0_K_Å": {"Ir": 0.031, "Br": 0.044}, "rms_displacement_by_axis_at_298_K_Å": {"Ir": {"a": 0.089, "b": 0.09, "c": 0.113}, "Br": {"a": 0.113, "b": 0.115, "c": 0.129}}}, "measured": ["Measured: heat capacity 25.169 cal/(mol K) (298 K).", "Measured: heat capacity 105.5 J/(mol K) (298.15 K).", "Measured: standard entropy 31.9 J/(K·mol of atoms) (298.15 K).", "Measured: standard entropy 127.6 J/(mol K) (298.15 K)."], "ground_state": {"method": "r²SCAN+rVV10", "program": "dft", "energy_above_hull_meV_per_atom": 0, "magnetic_order": "none"}, "notes_on_the_results": {"notes": ["The zone's boundary is listed only where a wave doubles the cell. The softest mode there has 55% of its kinetic energy on Br and 45% on Ir, and moves the atoms mostly along b.", "The displacements are rough, since they rest on long waves that slide layers, chains or molecules past one another."]}, "run_times": {"this_property": ["r²SCAN+rVV10 single point, 15 runs (8 atoms, 128 k-points): 15 to 29 s each on 4 vCPUs (AMD EPYC), summing to 4.9 min.", "r²SCAN+rVV10 single point, 45 runs (16 atoms, 64 k-points): 8 to 18 s each on 16 vCPUs (AMD EPYC), summing to 8.8 min.", "r²SCAN DFPT permittivity and Born charges with their ground state (8 atoms, 80 k-points, further k-points of its own for the field's response): 17 s on 16 vCPUs (AMD EPYC).", "phonopy, phonon spectrum and thermal properties from given force constants (8 atoms): 3 s on 4 vCPUs (AMD EPYC).", "phonopy, phonon density of states from given force constants (8 atoms): 2 s on 4 vCPUs (AMD EPYC).", "phonopy, phonon dispersion from given force constants (8 atoms): 2 s on 4 vCPUs (AMD EPYC).", "Together these used 2.8 vCPU-hours."]}}